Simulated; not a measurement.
{"formula": "Cs2Zn3GeAs4", "space_group": "C222", "property": "Bader charges", "method": {"name": "r²SCAN+rVV10, with Bader's analysis of the density", "program": "our DFT code", "known_error": "In our tests on over 100 crystals, our DFT code's and VASP's mean charges of an element differed by 0.01 e in the median, and by about 0.3 e at most, in perchlorates, where our DFT code's match a calculation with all the electrons."}, "notes": ["A Bader charge is not an oxidation state: in a salt it's usually smaller, and in an alloy it also counts how the atoms share the space.", "Our own script averages the atoms' charges, and gives any maximum of the density on a bond between two like atoms of a non-metal or metalloid to those atoms.", "Electrons between the atoms, as in an electride, count as an atom's unless the density has a maximum there."], "caution": "The crystal's structure or ground state is in some doubt; see the notes after the results.", "structure": {"cell": {"a": 5.821, "b": 15.123, "c": 5.813}, "sites": [["Cs", "4k", 0.25, 0.25, 0.2446], ["Zn", "2a", 0, 0, 0], ["Zn", "2b", 0, 0.5, 0], ["Zn", "2c", 0.5, 0, 0.5], ["Ge", "2d", 0, 0, 0.5], ["As", "8l", 0.2425, 0.0992, 0.7419]], "relaxed_in": "r²SCAN+rVV10", "starting_structure": "a calculated one, made by putting other elements into a structure from the Materials Project or the Crystallography Open Database and relaxing it with the learned potential PET-OMat"}, "values": {"mean_charges_e": {"Cs": 0.75, "Zn": 0.55, "Ge": 0.46, "As": -0.9}, "mean_basin_volumes_Å3": {"Cs": 35.2, "Zn": 14.9, "Ge": 17.5, "As": 30.8}}, "ground_state": {"method": "r²SCAN+rVV10", "program": "our DFT code", "energy_above_hull_meV_per_atom": 0, "magnetic_order": "none"}, "notes_on_the_results": {"notes": ["The remaining notes are on the crystal's structure and ground state.", "The ground state's bands, in r²SCAN+rVV10, touch or overlap only slightly, and that functional can close a real gap."]}, "run_times": {"this_property": ["Our DFT code, r²SCAN+rVV10 single point with Bader charges (10 atoms, 420 k-points): 39 s on 16 vCPUs (Intel Xeon)."]}}